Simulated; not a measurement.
{"material": "amorphous As₁₄Te₈₆", "family": "selector and phase-change alloys", "design": {"base": "Te", "second": "As", "second_percent": 14, "third": null, "third_percent": 0, "fourth": null, "fourth_percent": 0}, "nominal_atomic_percent": {"As": 14.0, "Te": 86.0}, "method": "One cell of this glass. A learned potential (a NEP) made a melt of about 100 atoms at 1400 K. The DFT code then cooled it on r²SCAN+rVV10's own forces, from 1200 to 300 K at 14 K/ps under 0.3 GPa, at Γ, with large-core PAW datasets, a cutoff of 300 eV, a smearing of 0.15 eV, steps of 12 fs and a loose convergence of the electrons. It then relaxed the atoms and the volume at 0 K, with its usual datasets. One cell's values scatter about the glass's. The load was chosen to bring six trial glasses near their measured densities when a learned potential cooled them. So fast a quench leaves more disorder than a real glass has, and the composition may really crystallise or unmix. The DFT code calculated the cells in r²SCAN+rVV10 at Γ, without spin. A cell counts as relaxed if no force is over 0.15 eV/Å. A learned potential proposes how the ions follow a strain or a field, and directions in which it slides are pinned. That can leave one cell's modulus a fifth too high. The moduli are Voigt's averages, an upper bound. Neighbours are counted within 0.4 Å of the sum of their covalent radii but not across four-membered rings, and their means are over the atoms. The mean bond length averages each kind of bond's median. The formation energy is from the elements' crystals, in the same build and at the same cutoff but on their own k-meshes, with no correction. The electrons' responses are plain r²SCAN's. ε∞ and the Born charges are by perturbation theory, on a shifted 2×2×2 mesh. The spectrum is the DFT code's, of independent electrons on a 2×2×2 mesh, with the empty bands raised by HSE06's shift. Tauc's line is fitted where α is 100,000 to 400,000 per cm. The index is at 1550 nm, from that spectrum alone. The index leaves out the defects' absorption, below the Tauc gap or under 0.25 eV in r²SCAN. From that cut up to the foot of the range of Tauc's fit, or to 0.2 eV above the cut if that is higher, ε₂ is capped by a curve of Tauc's form, (1 − cut/E)², which is scaled to meet the spectrum there, so that ε₂ falls to zero with no step. That shape is a choice. The cut, and the share of ε₂ that the cap keeps, are the whole glass's. A nearly gapless cell's index can be a fifth from the others'. In plain r²SCAN this cell's gap is 0.76 eV at Γ, but 0.58 eV on the spectrum's mesh, so a gap at Γ overstates its band gap.", "check_against_measurements": "None of these values has been checked against measurements.", "atoms_in_the_cell": {"As": 14, "Te": 86}, "density_g_per_cm3": 5.499, "youngs_modulus_gpa": null, "mean_coordination": 2.24, "mean_bond_length_angstrom": 2.747, "formation_energy_ev_per_atom": 0.11, "static_dielectric_constant": 25.441, "refractive_index": 4.183, "tauc_gap_ev": 0.813, "bulk_modulus_gpa": null, "shear_modulus_gpa": null, "electronic_dielectric_constant": 15.633, "hse06_gap_between_levels_at_gamma_ev": 1.079, "failures": [], "structure_relaxed_by_dft": {"cubic_cell_side_angstrom": 15.369, "positions_angstrom": {"As": [[6.269, 7.095, 5.43], [6.256, 5.888, 7.568], [9.199, 11.828, 7.881], [14.562, 13.97, 7.065], [2.497, 4.268, 1.965], [7.767, 10.703, 6.204], [12.269, 13.814, 7.988], [5.434, 10.964, 13.976], [7.949, 2.217, 5.039], [0.383, 4.528, 5.345], [3.655, 8.816, 1.374], [3.957, 0.201, 5.237], [5.719, 5.099, 4.039], [3.51, 9.421, 14.277]], "Te": [[5.48, 11.885, 6.659], [10.938, 0.367, 4.623], [7.485, 12.704, 9.672], [8.443, 8.399, 15.0], [5.86, 7.506, 13.11], [6.321, 9.881, 11.733], [13.358, 3.288, 14.273], [13.171, 10.791, 11.593], [15.284, 7.956, 6.843], [10.117, 9.4, 13.06], [0.858, 4.003, 11.998], [11.95, 14.172, 14.636], [3.716, 6.981, 11.339], [12.45, 9.466, 14.669], [2.284, 12.45, 2.815], [12.361, 0.993, 6.949], [1.671, 11.282, 14.855], [0.283, 5.445, 9.61], [3.161, 5.639, 4.15], [8.908, 12.367, 4.444], [9.75, 14.575, 0.944], [12.458, 7.03, 3.106], [9.475, 5.012, 6.785], [13.641, 12.834, 1.005], [3.622, 4.232, 11.589], [0.126, 9.158, 0.447], [0.665, 15.333, 13.639], [3.61, 6.197, 7.615], [3.659, 12.531, 10.458], [6.097, 0.858, 10.954], [9.895, 0.122, 12.1], [13.749, 12.902, 4.807], [4.719, 11.073, 2.39], [5.936, 7.577, 1.754], [8.593, 3.13, 0.028], [0.025, 9.179, 11.531], [8.076, 10.544, 1.461], [8.906, 7.151, 5.165], [5.231, 5.176, 0.318], [3.597, 14.994, 1.114], [14.642, 5.719, 14.035], [7.104, 1.023, 2.819], [2.46, 2.921, 8.345], [12.668, 6.962, 6.271], [8.583, 4.962, 13.34], [12.711, 10.738, 8.804], [15.331, 4.242, 2.746], [14.751, 14.768, 2.75], [14.421, 1.506, 9.78], [12.492, 10.191, 5.585], [11.655, 3.992, 10.078], [0.062, 1.86, 0.163], [0.418, 11.783, 8.198], [13.021, 14.622, 10.407], [0.868, 12.968, 10.648], [11.277, 4.441, 3.159], [5.967, 14.244, 4.133], [7.794, 12.924, 15.33], [7.313, 3.1, 9.957], [10.124, 9.592, 8.857], [13.274, 4.211, 6.244], [10.544, 10.379, 3.472], [7.87, 0.247, 6.779], [3.067, 8.853, 8.089], [1.148, 2.098, 5.997], [2.633, 5.956, 15.265], [12.682, 1.394, 2.808], [0.904, 8.198, 4.265], [7.213, 7.963, 8.92], [13.769, 7.207, 10.405], [2.399, 13.456, 5.434], [11.219, 5.225, 12.511], [9.384, 1.834, 8.535], [4.319, 13.172, 13.054], [4.493, 1.734, 14.829], [9.424, 6.062, 9.397], [3.006, 1.013, 12.499], [14.258, 9.767, 3.043], [1.679, 0.391, 9.463], [7.438, 0.572, 13.403], [12.267, 6.86, 0.179], [9.493, 12.81, 11.594], [2.67, 1.24, 3.187], [5.613, 3.156, 5.826], [8.664, 4.73, 2.31], [3.799, 9.917, 5.643]]}}, "notes_on_the_results": {"why_null": "Values of youngs_modulus_gpa, bulk_modulus_gpa and shear_modulus_gpa that aren't known to be sound are left out."}, "run_times": ["melt and quench on a learned NEP in LAMMPS, and an anneal on PET-MAD-S 1.6, of which only 4 hot melts are used here, 6 runs (100 atoms): 913 to 1,168 s each on 4 vCPUs (AMD EPYC).", "r²SCAN+rVV10 dynamics in the DFT code, for one of a quench's four stages, 16 runs (100 atoms): 2,029 to 7,372 s each on 16 vCPUs (AMD EPYC, Intel Xeon).", "r²SCAN+rVV10 relaxation, 4 runs (100 atoms): 326 to 772 s each on 8 vCPUs (AMD EPYC, Intel Xeon).", "r²SCAN+rVV10 elastic constants in the DFT code, with the ions' moves proposed by the learned potential PET-MAD-S 1.6, 4 runs (100 atoms): 251 to 743 s each on 16 vCPUs (AMD EPYC, Intel Xeon).", "r²SCAN optical spectrum and HSE06 levels in the DFT code, 4 runs (100 atoms): 191 to 343 s each on 16 vCPUs (AMD EPYC, Intel Xeon).", "r²SCAN response to a field in the DFT code, 3 runs (100 atoms): 546 to 3,502 s each on 16 vCPUs (AMD EPYC, Intel Xeon).", "r²SCAN+rVV10 force constants in the DFT code, along moves proposed by the learned potential PET-MAD-S 1.6, 3 runs (100 atoms): 147 to 255 s each on 16 vCPUs (AMD EPYC)."]}